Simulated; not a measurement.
{"formula": "Mn2TaAl", "space_group": "P4/mmm", "property": "magnetic ground state among collinear orders", "method": {"name": "r²SCAN", "program": "dft", "known_error": "On metals of V to Ni other than oxides and halides in our tests, it told rightly whether a magnet has a net moment or is an antiferromagnet in 82 of 96, made strong magnets' net moments 14% too large on average, and gave moments to 13 of 22 that have no magnetic order. Its competing phases and elements may have used any of our builds. Put on one zero, their energies agreed within 0.13 meV per atom in nine of ten, but about one magnetic run in fifty ended in another state."}, "notes": ["The moments are spins alone, and a site's is that within a sphere whose radius is about 0.4 of its atom's shortest bond.", "The values with spin–orbit coupling rest on a further run, with no atom moved and the spins started along c. All the others leave it out.", "The polarisation is averaged over about 0.1 eV.", "Moments that are too large can reverse the polarisation's sign, as they do in iron.", "In our tests r²SCAN made most magnetic metals' net moments too large, a few by over half. A weak moment can be several times too large, and even a large one may not be real.", "The magnetic orders were compared without spin–orbit coupling, which is strong on Ta, and can change which is lowest."], "caution": "Some of these results are doubtful; see the notes after them.", "structure": {"cell": {"a": 4.279, "c": 3.165}, "sites": [["Mn", "2e", 0, 0.5, 0.5], ["Ta", "1a", 0, 0, 0], ["Al", "1c", 0.5, 0.5, 0]], "relaxed_in": "r²SCAN", "starting_structure": "a calculated one from the Open Quantum Materials Database"}, "values": {"magnetic_order": "ferrimagnetic", "kind_of_order_is_decided_in_this_method": true, "net_moment_μB_per_formula_unit": 4.15, "magnetisation_T": 0.83, "site_moments_μB": {"Mn": 2.8, "Ta": -0.81, "Al": -0.11}, "spin_polarisation_at_fermi_level_percent": 43, "with_spin_orbit": {"sizes_of_spin_moments_μB": {"Mn": 2.81, "Ta": 0.8}, "net_spin_moment_μB_per_formula_unit": 4.18}, "without_it_on_the_same_k_points": {"sizes_of_spin_moments_μB": {"Mn": 2.8, "Ta": 0.81}, "net_spin_moment_μB_per_formula_unit": 4.15}, "list_of_orders": [{"order": "parallel spins on Mn with Ta opposed", "energy_meV_per_magnetic_atom": 0}, {"order": "spins opposed in none of the Mn–Mn pairs at 3.03 Å and half at 3.16 Å", "energy_meV_per_magnetic_atom": 44}, {"order": "spins opposed in none of the Mn–Mn pairs at 3.03 Å and all at 3.16 Å", "energy_meV_per_magnetic_atom": 50}, {"order": "spins opposed in all of the Mn–Mn pairs at 3.03 Å and none at 3.16 Å", "energy_meV_per_magnetic_atom": 169}]}, "ground_state": {"method": "r²SCAN", "program": "dft", "energy_above_hull_meV_per_atom": 60}, "notes_on_the_results": {"notes": ["By their coarse meshes of k-points, the list's energies can be several meV off.", "Another structure of this formula, one from the Materials Project in space group Fm-3m, lies 35 meV per atom below the crystal.", "This is the lowest state found from 24 collinear starts. The list's distances and energies, per Mn, are from rougher runs with fewer k-points, on one structure close to the final one. With the two compared states relaxed and with the full k-points, the best other state of short period whose large spins aren't parallel (spins opposed in none of the pairs at 3.03 Å and all at 3.16 Å) lies 37 meV per Mn higher. An order that turns over less often, as with two layers up and two down, or unevenly, as with one spin in four, lies closer to parallel spins, at +32 meV per Mn with the full k-points, but isn't counted as the best other state. The list leaves out further states, from +178 up.", "The best other state has relaxed into a structure that differs from the ground state's by a strain of up to 2.2%. A start with parallel spins that is relaxed from there reaches no clearly lower form."]}}